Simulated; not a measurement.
{"formula": "V2OF5", "space_group": "C2", "property": "Bader charges", "method": {"name": "r²SCAN+U (U = 1 eV on V), with Bader's analysis of the density", "program": "our DFT code", "known_error": "In our tests on over 100 crystals, our DFT code's and VASP's mean charges of an element differed by 0.01 e in the median, and by about 0.3 e at most, in perchlorates, where our DFT code's match a calculation with all the electrons."}, "notes": ["Sites are numbered by element in the order of the structure's list, and are given only where an element's atoms differ by 0.05 e or more.", "A Bader charge is not an oxidation state: in a salt it's usually smaller, and in an alloy it also counts how the atoms share the space.", "Our own script averages the atoms' charges, and gives any maximum of the density on a bond between two like atoms of a non-metal or metalloid to those atoms.", "The remaining notes are on the crystal's structure and ground state.", "In our tests on five chlorides and bromides, the gap in r²SCAN with a U was up to 1.5 eV too narrow. We have tested no fluoride, whose gap may be several eV too narrow.", "r²SCAN+U can choose the wrong magnetic order, or give one to a crystal that really has none."], "caution": "The crystal's structure or ground state is in some doubt; see the notes after the results.", "values": {"mean_charges_e": {"V": 2.24, "O": -0.9, "F": -0.71}, "charges_of_unlike_sites_e": {"V1": 2.29, "V2": 2.18}, "mean_basin_volumes_Å3": {"V": 7.3, "O": 15.0, "F": 14.0}}, "structure": {"cell": {"a": 8.891, "b": 5.13, "c": 9.35, "beta": 108.95}, "sites": [["V", "4c", 0.1112, 0, 0.3672], ["V", "4c", 0.1231, 0.5261, 0.871], ["O", "4c", 0.0324, 0.821, 0.7441], ["F", "2a", 0, 0.6165, 0], ["F", "2b", 0, 0.1281, 0.5], ["F", "4c", 0.0532, 0.3207, 0.2491], ["F", "4c", 0.2003, 0.2088, -0.0014], ["F", "4c", 0.2089, 0.7309, 0.5097], ["F", "4c", 0.2418, 0.4189, 0.7443]], "relaxed_in": "r²SCAN+U (U = 1 eV on V)", "starting_structure": "a calculated one from the Alexandria database"}, "ground_state": {"method": "r²SCAN+U", "program": "our DFT code", "energy_above_hull_meV_per_atom": 0, "magnetic_order": "ferromagnetic", "kind_of_order_is_decided_in_this_method": false}, "notes_on_the_results": {"notes": ["The remaining notes are on the crystal's structure and ground state.", "The magnetic order is undecided, since the lowest states are too close to rank with confidence."]}, "run_times": {"this_property": ["Our DFT code, r²SCAN+U single point with Bader charges (16 atoms, 192 k-points, spin-polarised): 73 s on 16 vCPUs (Intel Xeon)."]}}